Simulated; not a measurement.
{"formula": "NaCuZnF6", "space_group": "P-31c", "property": "orbital make-up of the electronic states", "method": {"name": "r²SCAN, with Löwdin's projections of the states", "program": "our DFT code", "known_error": "In our tests on 61 crystals, our DFT code and VASP agreed within 0.05 eV on a centre and 1 point on a share nine times in ten, but another choice of orbitals often changes a share by 10 to 60% of itself, and typically moves a centre by 0.1 eV, or by 0.3 for an early metal's d and 0.7 for a metal's p."}, "notes": ["Our DFT code projects the states on free atoms' orbitals, made orthogonal by Löwdin's method, and our own script averages over energy, so counts and shares are approximate.", "A shell's centre is the mean energy of the middle 80% of its filled states, over all its element's atoms, and its marks are the means around their 10% and 90% points. Its count includes its share of the bonds, so a formally empty shell has one too.", "What a shell has below the lowest energy that is counted, as in the 2s bands of N, O and F, is left out, so its count can be short.", "In our tests against measurement (in arXiv:1505.05245 and arXiv:2007.11150), r²SCAN put the d states of Zn and Cd 1.6 to 3.2 eV too high.", "Energies are from the valence-band top, and states are counted down to −12 eV, or −17 for Zn 3d. A shell may have gaps between its marks, so its centre is a mean and needn't be a level. Weight in a distant band can pull a mark far out, and the centre too.", "The shares of the highest filled and the lowest empty state are means over any states that are degenerate with them. Those within 0.3 eV can differ, since a flatter band nearby can outweigh that state.", "The rest of the states lies in shells that aren't named, such as most elements' outer s, or in no orbital, as between the atoms. Most metals' empty p shells aren't projected on, so their neighbours' counts and shares take in part of that weight.", "The remaining notes are on the crystal's structure and ground state.", "r²SCAN can choose the wrong magnetic order, or give one to a crystal that really has none."], "caution": "The crystal's structure or ground state is in some doubt; see the notes after the results.", "values": {"filled_shells": {"Cu 3d": {"electrons_per_atom": 8.7, "centre_eV": -3.37, "lower_mark_eV": -5.5, "upper_mark_eV": -0.9}, "Zn 3d": {"electrons_per_atom": 10.0, "centre_eV": -2.59, "lower_mark_eV": -4.2, "upper_mark_eV": -0.4}, "F 2p": {"electrons_per_atom": 5.7, "centre_eV": -2.3, "lower_mark_eV": -4.5, "upper_mark_eV": -0.6}}, "shares_within_0.3_eV_of_the_valence_band_top_percent": {"F 2p": 62, "Zn 3d": 33, "Cu 3d": 4, "the rest": 1}, "shares_within_0.3_eV_of_the_conduction_band_bottom_percent": {"Cu 3d": 57, "F 2p": 40, "the rest": 2}, "shares_of_the_highest_filled_state_percent": {"F 2p": 64, "Zn 3d": 26, "Cu 3d": 10, "the rest": 1}, "shares_of_the_lowest_empty_state_percent": {"Cu 3d": 58, "F 2p": 39, "the rest": 3}, "other_spins_edge_below_the_valence_band_top_eV": 0.06, "other_spins_edge_above_the_conduction_band_bottom_eV": 4.41, "top_and_bottom_have_opposite_spins": true}, "structure": {"cell": {"a": 5.174, "c": 9.628}, "sites": [["Na", "2b", 0, 0, 0], ["Cu", "2c", "1/3", "2/3", 0.25], ["Zn", "2d", "2/3", "1/3", 0.25], ["F", "12i", 0.0198, 0.3719, 0.1411]], "relaxed_in": "r²SCAN", "starting_structure": "a calculated one from the Alexandria database"}, "ground_state": {"method": "r²SCAN", "program": "our DFT code", "energy_above_hull_meV_per_atom": 0, "magnetic_order": "ferromagnetic", "kind_of_order_is_decided_in_this_method": false}, "notes_on_the_results": {"notes": ["The remaining notes are on the crystal's structure and ground state.", "The magnetic order is undecided, since the lowest states are too close to rank with confidence.", "Without a U, the gap in r²SCAN of a compound with moments on an open d shell can be several times too narrow."]}, "run_times": {"this_property": ["Our DFT code, r²SCAN single point with density of states (18 atoms, 108 k-points, 1,014-point k-mesh for the density of states, spin-polarised): 28 s on 16 vCPUs (Intel Xeon)."]}}